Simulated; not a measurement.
{"material": "rutile TiO₂ with 1 Pb for Ti and 2 Ta for Ti in 16 formula units, in the lowest arrangement found, stress-free", "wanted": "its energy against competing phases", "series": ["rutile TiO₂ with 1 M for Ti and 2 Ta for Ti in 16 formula units, in the lowest arrangement found, stress-free: M changes", "rutile TiO₂ with 1 Pb for Ti in 16 formula units, made neutral, in the lowest arrangement found, stress-free: what makes it neutral changes", "rutile TiO₂ with n times 1 Pb for Ti and 2 Ta for Ti, in the lowest arrangement found, stress-free: the share changes", "rutile TiO₂ with 1 Pb for Ti and 2 M for Ti in 16 formula units, in the lowest arrangement found, stress-free: M changes"], "method": "Plane-wave PAW DFT in VASP 6.6.1 (a patched build, r10), at 0 K and without spin, in a neutral periodic cell, Ti₁₃PbTa₂O₃₂. It has a cutoff of 600 eV, mostly the GW potentials, a correction for Pulay stress, and 8 k-points, moved a quarter of a step off Γ. The learned potential PET-MAD relaxed all 27 distinct arrangements of the added and missing atoms. It then searched for distortions from 201 shaken starts, and PBEsol relaxed its lowest 6 minima and went on from the lowest. The arrangements had two searches, of which the second and longer favoured symmetric ones, and replaced the first only if PBEsol put it 3 meV per formula unit lower. As the cell repeats, its added Ta and Pb atoms form endless rows of sites under 4.7 Å apart. Each functional relaxed the atoms and the lattice itself, and went on downhill wherever a vibration at Γ was unstable, alone or with a strain, whose stiffness was taken from the learned potential. So only distortions with this cell's period were tried. Each other phase has its own search and relaxations, in a cell and on a k-mesh of its own. The α-PbO₂-type cell had no test of its vibrations in DFT. HSE06's energies are for the r²SCAN+rVV10 structures, as PBEsol's on a fine k-mesh plus the hybrid's change from it on a coarse one.", "definitions": "A formula unit is that of the undoped host, TiO₂, with its share of any added or missing atoms. Energies have no zero-point or thermal part, and no surfaces. A cell's framework is the bonds of the cations on Ti's sites, up to 1.3 times each one's mean length. The cell counts as its phase while it keeps most of the ideal framework's bonds, gains few others, and keeps roughly its shape, so it may be tilted, distorted, or rebuilt around a dopant. Coordinations are Hoppe's effective ones.", "known_errors": ["Against measurements, where the first method is judged by marks that were set beforehand.", "The enthalpy from undoped rutile to anatase, brookite and α-PbO₂-type TiO₂, in r²SCAN+rVV10, PBEsol, the LDA and HSE06: 3 changes are off by 169%, 287%, 240% and 305% of their mean size (mark 50%); the sign is right in 0, 0, 0 and 0 of 3 (mark 100%). That misses.", "Every method here puts undoped anatase, brookite and α-PbO₂-type TiO₂ below rutile, though all three are measured to lie above it.", "In four cases, finer k-meshes moved these energies by up to 1.5 meV per formula unit (6% of that difference), and HSE06's by up to 4 meV (1% of that one).", "A doped cell is one arrangement, and not an average over them. So the arrangement, and the cell's shape, can decide the sign of a change, and of a trend with the share.", "The learned potential slightly favours polar forms. Of the first 135 cells that were searched again from another seed, two ended lower, by 1 and 4 meV per formula unit. "], "the anatase phase's energy over the rutile one's, in meV per formula unit": {"r²SCAN+rVV10": -3.2, "PBEsol": -63.1, "LDA": -24.3, "HSE06": -111.2, "methods_agree_on_the_sign": "yes"}, "the α-PbO₂-type phase's energy over the rutile one's, in meV per formula unit": {"r²SCAN+rVV10": -60.8, "PBEsol": -51.3, "LDA": -64.4, "HSE06": -40.5, "methods_agree_on_the_sign": "yes"}, "changes": {"from": "rutile TiO₂, stress-free", "the anatase phase's energy over the rutile one's, in meV per formula unit": {"r²SCAN+rVV10": 1.1, "PBEsol": -0.3, "LDA": 10.3, "HSE06": -19.9, "methods_agree_on_the_sign": "no"}, "the α-PbO₂-type phase's energy over the rutile one's, in meV per formula unit": {"r²SCAN+rVV10": -34.2, "PBEsol": -28.9, "LDA": -35.9, "HSE06": -34.3, "methods_agree_on_the_sign": "yes"}}, "each_phase_in_r²SCAN+rVV10": {"rutile": {"space_group": "P1", "a_b_c_A": [4.651, 4.656, 3.02], "volume_per_formula_unit_A3": 32.7, "mean_bond_A_and_coordination": {"Ti": [1.955, 5.7], "Ta": [1.982, 5.9], "Pb": [2.312, 6.0]}, "framework's_bonds": {"ideal": 96, "lost": 0, "new": 0}, "largest_shift_from_an_ideal_site_A": 0.46, "HSE06_gap_eV": 1.69}, "anatase": {"space_group": "P1", "a_b_c_A": [3.8, 3.791, 10.131], "volume_per_formula_unit_A3": 36.49, "mean_bond_A_and_coordination": {"Ti": [1.933, 5.5], "Ta": [1.974, 5.9], "Pb": [2.417, 6.0]}, "framework's_bonds": {"ideal": 96, "lost": 2, "new": 0}, "largest_shift_from_an_ideal_site_A": 0.79, "HSE06_gap_eV": 2.22}, "α-PbO₂-type": {"space_group": "P1", "a_b_c_A": [4.612, 5.548, 4.979], "volume_per_formula_unit_A3": 31.84, "mean_bond_A_and_coordination": {"Pb": [2.372, 6.2], "Ta": [2.001, 5.9], "Ti": [1.939, 5.4]}, "framework's_bonds": {"ideal": 96, "lost": 0, "new": 3}, "largest_shift_from_an_ideal_site_A": 0.8, "HSE06_gap_eV": 2.39}}, "notes_on_the_results": {"doubts": ["The α-PbO₂-type cell is partly rebuilt, since its framework has 3 bonds that the ideal phase lacks."]}, "run_times": ["a search with the learned potential PET-MAD, 3 runs (48 atoms): 205 to 503 s each on 16 vCPUs (AMD EPYC, Intel Xeon).", "a search with the learned potential PET-MAD, 3 runs (48 atoms): 295 to 418 s each on 32 vCPUs (AMD EPYC, Intel Xeon).", "PBEsol relaxation in VASP, 26 runs (48 atoms): 182 to 1,388 s each on 32 vCPUs (AMD EPYC, Intel Xeon).", "PBEsol forces on displaced atoms in VASP, 35 runs (48 atoms): 1,999 to 6,496 s each on 32 vCPUs (AMD EPYC, Intel Xeon).", "r²SCAN+rVV10 relaxation in VASP, 5 runs (48 atoms): 640 to 2,324 s each on 32 vCPUs (AMD EPYC, Intel Xeon).", "PBEsol permittivity and Born charges by perturbation theory in VASP, 3 runs (48 atoms): 2,391 to 5,842 s each on 32 vCPUs (AMD EPYC).", "r²SCAN+rVV10 forces on displaced atoms in VASP, 21 runs (48 atoms): 819 to 3,437 s each on 32 vCPUs (AMD EPYC, Intel Xeon).", "r²SCAN+rVV10 relaxation under constant forces in VASP, 7 runs (48 atoms): 2,101 to 4,076 s each on 32 vCPUs (AMD EPYC, Intel Xeon).", "r²SCAN+rVV10 levels on a fine mesh in VASP (48 atoms): 2,753 s on 32 vCPUs (Intel Xeon).", "PBEsol relaxation under constant forces in VASP, 8 runs (48 atoms): 635 to 1,711 s each on 32 vCPUs (AMD EPYC, Intel Xeon).", "PBEsol levels on a fine mesh in VASP, 4 runs (48 atoms): 716 to 987 s each on 32 vCPUs (AMD EPYC, Intel Xeon).", "LDA relaxation in VASP, 6 runs (48 atoms): 320 to 1,307 s each on 32 vCPUs (AMD EPYC, Intel Xeon).", "LDA forces on displaced atoms in VASP, 15 runs (48 atoms): 404 to 3,464 s each on 32 vCPUs (AMD EPYC, Intel Xeon).", "LDA permittivity and Born charges by perturbation theory in VASP (48 atoms): 4,103 s on 32 vCPUs (Intel Xeon).", "LDA relaxation under constant forces in VASP, 7 runs (48 atoms): 550 to 1,481 s each on 32 vCPUs (AMD EPYC, Intel Xeon).", "LDA levels on a fine mesh in VASP (48 atoms): 794 s on 32 vCPUs (Intel Xeon).", "HSE06 single point in VASP, 3 runs (48 atoms): 3,164 to 10,021 s each on 32 vCPUs (AMD EPYC, Intel Xeon).", "dielectric-dependent hybrid single point in VASP (48 atoms): 2,656 s on 32 vCPUs (Intel Xeon)."]}